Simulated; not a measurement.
{"fragment": "MoF5", "formula": "MoF5", "face": "Mo(321)", "about": "Part of a network of reactions for the thermal atomic layer deposition of Mo on itself. The slab was cut from the crystal at rev-vdW-DF2's lattice (a = 3.149 Å), and is 8.2 Å thick, with its lowest 45% of atoms held. It has narrow (110) terraces, between close-packed steps. In rev-vdW-DF2's tests of this slab with Cl, CO and an adatom, a finer k-mesh than the energies' moved an energy of adsorption by up to 0.02 eV (0.9%), a wider cell (where the site was the same) by 0.010 eV (0.5%), and more held layers by 0.007 eV (0.4%), where the percentages are of those energies' mean size.", "method": "Plane-wave PAW DFT. rev-vdW-DF2 made the structures and vibrations, from starts that learned potentials proposed, and r²SCAN+rVV10, optB88-vdW and RPBE are single points on those structures. optB88-vdW is close kin to rev-vdW-DF2, so their agreement shows little, and RPBE has no dispersion, so it binds large fragments too weakly. A star marks what is adsorbed. Each fragment is alone in its cell on a clean face, where a film that grows is crowded and rough. Energies are electronic, with no zero-point energy unless they say so. The slab is Mo66, with its lowest 30 atoms held, in a cell of 1.11 nm² by 25 Å, with a dipole correction. Its k-mesh is 2×2 shifted for structures and 3×3 for energies, which are extrapolated from a Gaussian smearing of 0.2 eV. Each energy had a search for lower electronic states. rev-vdW-DF2's also tested for a magnet, and the other methods have spin only where it found one. Free molecules and solids were relaxed in rev-vdW-DF2 too, in cells and meshes of their own, and each method has one cutoff for them and the slab. Atoms count as bonded within 1.22 times the sum of their covalent radii plus 0.1 Å, and hollows of different stacking aren't told apart. Wavenumbers are with the slab held still, so by the reduced mass the stretch of a bond to one of its atoms is too low, by up to about half where that atom is much the lighter.", "search": "The learned potential PET-MAD relaxed 112 starts, which were made by bringing the free molecule down onto the face, and as that could put its centre on the slab, 72 more that were docked. It then tried 96 changes to the lowest. Another learned potential relaxed 144 more starts. DFT relaxed 2 of the proposed structures.", "known_errors": ["Against 9 binding energies of H, O and small molecules on Ru, Rh and Ir, derived from measurements, the mean absolute error was 0.33 eV (29% of the mean size) in rev-vdW-DF2, 0.49 (43%) in r²SCAN+rVV10, 0.33 (29%) in optB88-vdW and 0.29 (25%) in RPBE. In rev-vdW-DF2, all of them were too strong. RPBE's error is mostly that of NH₃ and two alkanes, which it binds too weakly or not at all. In rev-vdW-DF2, 7 differences between them of over 0.2 eV (0.61 on average) were 25% off, and 100% had the right sign. So rev-vdW-DF2 missed our pass mark (0.2 eV and 25%, with differences under 50% off and 85% right in sign). Trends between faces are barely tested. No measured case had a halogen, a precursor or a large ligand, or was on Mo or a compound.", "In all 26 whole reactions that were checked against tabulated enthalpies (of metal halides, carbonyls and RuO₄), all four methods put the way from the gaseous precursor to the film too far uphill, by a mean 1.6 to 1.9 eV a molecule (47% to 57% of the mean size). Their spread doesn't show this error, and how it's shared among the steps is unknown.", "A random 75 early fragments were searched again, about three times as hard and from another seed. In rev-vdW-DF2 that found a state over 0.1 eV lower (3% of a mean formation energy) in 6 of them, by at most 0.8 eV. The larger ones among them had had about 50 to 65 starts on PET-MAD, where later ones have 112."], "first_starts_that_became_something_else_on_PET-MAD": {"MoF4* + F*": 73, "MoF2* + 3 F*": 10, "MoF3* + 2 F*": 5}, "adsorption_energy_eV": {"reaction": "MoF5(g) → MoF5*", "unpaired_electrons_in_the_gas": 1, "rev-vdW-DF2": -4.74, "r²SCAN+rVV10": -5.25, "optB88-vdW": -4.81, "RPBE": -3.26, "range": "1.99 eV, 44% of their mean size (0.51 eV without RPBE)", "signs": "agree"}, "formation_energy_eV": {"reaction": "Mo(solid) + 5 HF(g) → MoF5* + 2.5 H2(g)", "rev-vdW-DF2": -5.36, "r²SCAN+rVV10": -6.1, "optB88-vdW": -5.84, "RPBE": -3.92, "range": "2.18 eV, 41% of their mean size (0.74 eV without RPBE)", "signs": "agree"}, "desorption": {"about": "Whole, by detailed balance with an ideal gas, assuming that every collision sticks with no barrier, on 15 sites a nm². It may react sooner. The adsorbate's atoms vibrate harmonically on a rigid slab, with imaginary modes and those under 50 cm⁻¹ raised to that, which understates the entropy of what is loosely bound.", "°C": [200, 300, 400], "rev-vdW-DF2_zero_point_change_on_adsorbing_eV": 0.02, "free_energy_of_adsorption_at_10_Pa_eV": {"rev-vdW-DF2": [-3.27, -2.97, -2.68], "r²SCAN+rVV10": [-3.77, -3.48, -3.18], "optB88-vdW": [-3.33, -3.04, -2.74], "RPBE": [-1.78, -1.48, -1.19]}, "log10_rate_constant_per_s": {"rev-vdW-DF2": [-31.0, -22.4, -16.4], "r²SCAN+rVV10": [-36.4, -26.9, -20.2], "optB88-vdW": [-31.7, -23.0, -16.8], "RPBE": [-15.2, -9.3, -5.2], "range": [21.2, 17.6, 15.0], "range_without_RPBE": [5.4, 4.5, 3.8]}}, "in_rev-vdW-DF2": {"bonded": "Mo to 6 Mo; F to 1 Mo (×4)", "bonds_to_the_slab_Å": {"Mo1–Mo(s)": [2.79, 2.85, 2.86, 3.04, 3.15, 3.35], "F2–Mo(s)": [2.1], "F4–Mo(s)": [2.06], "F5–Mo(s)": [2.06], "F6–Mo(s)": [2.02]}, "own_bonds_Å": {"Mo1–F2": 2.07, "Mo1–F3": 1.9, "Mo1–F4": 2.1, "Mo1–F5": 2.11, "Mo1–F6": 2.16}, "bader_charge_e": -1.7, "bader_charges_e": {"Mo1": 1.57, "F2": -0.68, "F3": -0.58, "F4": -0.68, "F5": -0.67, "F6": -0.66}, "work_function_eV": {"clean": 4.45, "with_it": 5.43}, "d_band_centre_of_the_bonded_atoms_when_clean_eV": -0.2, "largest_move_of_a_slab_atom_Å": 0.17, "wavenumbers_cm-1": "53 74 93 114 142 174 196 203 218 286 305 342 360 422 428 458 469 597", "structure_Å": "Mo1 0.00 0.00 1.21; F2 2.06 -0.13 1.34; F3 0.17 0.35 3.07; F4 -0.38 2.06 1.31; F5 0.18 -2.00 1.87; F6 -2.07 0.14 1.82; Mo(s) -0.87 0.19 -1.51; Mo(s) 1.12 -1.66 -1.47; Mo(s) 2.10 0.72 -0.58; Mo(s) 0.11 2.56 -0.63; Mo(s) -2.75 -0.59 0.07; Mo(s) -0.78 -2.43 0.10"}, "doubts": ["Some of these results are doubtful; see the notes after them."], "notes_on_the_results": {"doubts": ["In DFT 1 of its 2 starts didn't stay whole, and the lowest of those became MoF2* + 3 F*, so this minimum may be a high and short-lived one, whose energy is no guide to how strongly the face binds it."]}, "run_times": ["a search for a fragment's poses with the learned potential PET-MAD (72 atoms): 661 s on 16 vCPUs (AMD EPYC).", "relaxations with a learned potential, and not DFT (72 atoms): 30 s on one shared H100.", "rev-vdW-DF2 relaxation of a slab, 3 runs (66 to 72 atoms): 29 to 303 s each on 16 vCPUs (AMD EPYC).", "rev-vdW-DF2 single point on a slab, with a search for lower electronic states, 3 runs (66 to 72 atoms): 16 to 300 s each on 16 vCPUs (AMD EPYC).", "r²SCAN+rVV10 single point on a slab, with a search for lower electronic states, 2 runs (66 to 72 atoms): 117 to 142 s each on 16 vCPUs (AMD EPYC).", "optB88-vdW single point on a slab, with a search for lower electronic states, 2 runs (66 to 72 atoms): 36 to 101 s each on 16 vCPUs (AMD EPYC, Intel Xeon).", "RPBE single point on a slab, with a search for lower electronic states, 2 runs (66 to 72 atoms): 34 to 132 s each on 16 vCPUs (AMD EPYC, Intel Xeon).", "rev-vdW-DF2 force constants of an adsorbate by finite differences in the DFT code (72 atoms): 432 s on 16 vCPUs (AMD EPYC)."]}